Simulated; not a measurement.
{"formula": "RbTmO2", "space_group": "R-3m", "property": "point defect", "of": {"defect": "interstitial H"}, "method": {"name": "r²SCAN supercell at one k-point, searched from several starting structures in PBEsol, corrected for its size, and set against HSE06's band edges", "program": "VASP 6.6.1, with our DFT code for the band edges and the permittivity, and pydefect 0.10.1 for the correction", "known_error": "Hydrogen's levels were 0.07 eV from measured ones on average in eight semiconductors, though in wide gaps it came out deep where a shallow state is also seen; formation energies were 0.5 eV off for Schottky and Frenkel pairs, nearly all in halides, and a like calculation of neutral oxygen vacancies was 0.8 eV off."}, "notes": ["Charges from +1 to −1 were calculated, in a supercell of 48 atoms whose images lie 9.6 Å apart. There, at one mean-value k-point, away from Γ, VASP relaxed ten defect structures with PBEsol, and then, with r²SCAN, the best at each charge that the defect held. A relaxation stops, often at its first step in the second functional, once it is predicted to gain under 4 meV more in the first or 8 meV in the second, and that gain is counted. One that runs out of steps may have up to 50 meV left. The size correction (after Kumagai and Oba) uses a static permittivity of 9.8 to 15.9 by axis.", "Aligned by the mean electrostatic potential, HSE06's valence-band top lies 0.73 eV below r²SCAN's, and its conduction-band bottom 0.29 eV above r²SCAN's, whose gap is 4.14 eV with the supercell's settings. The 4f electrons of Tm are held in the core, so any band edge, level or trapping that they would bring is left out. Unless it is said below, a deep level stays put while those edges move, so its depth changes by that edge's shift.", "Only its likeliest places were calculated, so a lower one may have been missed. Only the nearest neighbours are listed, so longer bonds may be left out. HSE06 often makes so wide a gap too narrow, by a few tenths of an eV or, in the widest, by over 2 eV, so levels may lie further from one edge or both than is given, and one just inside the true gap may be missed. The edges' error also passes into the formation energies of charged states, and of those with a shallow or localised carrier.", "The remaining notes are on the crystal's structure and ground state.", "Tm is calculated as trivalent, with its 4f electrons held in the core, so their moment and levels are left out. Its PAW file is pslibrary's, regenerated with an added f projector that was set by agreement with VASP.", "Tm's empty 4f level may really lie below the conduction band, and narrow the gap.", "The gap in r²SCAN is usually too narrow, unless a real 4f level lies inside it."], "caution": "Some of these results are doubtful; see the notes after them.", "values": {"host_band_gap_eV": 5.16, "stable_charges": [1, -1], "transition_levels": [{"charges": "+1/-1", "above_valence_band_eV": 3.62, "below_conduction_band_eV": 1.54}], "formation_energy_with_fermi_level_at_valence_band_top_eV": {"+1": -1.39, "-1": 5.85}, "formation_energy_with_fermi_level_in_mid_gap_eV": 1.19, "growth_for_these_energies": {"favours_the_defect": "most", "chemical_potentials_from_elements_at_0_K_eV": {"H": -0.71}, "in_equilibrium_with": ["H₂ gas at 1000 K and 1 bar"]}}, "structure": {"cell": {"a": 3.413, "c": 19.455}, "sites": [["Rb", "3a", 0, 0, 0], ["Tm", "3b", 0, 0, 0.5], ["O", "6c", 0, 0, 0.2244]], "relaxed_in": "r²SCAN", "starting_structure": "a measured one from the Crystallography Open Database"}, "ground_state": {"method": "r²SCAN", "program": "our DFT code", "energy_above_hull_meV_per_atom": 0, "magnetic_order_without_4f_moments": "none"}, "notes_on_the_results": {"notes": ["The level (+1/−1) takes more than one electron at once (negative U), and there the charge 0 lies 0.46 eV higher with its electron self-trapped (and its self-interaction taken out).", "At a charge of +1, it has 1 O at 0.97 Å. At a charge of −1, it has 1 Tm at 2.02 Å, 3 Rb at 2.30 Å and 3 O at 2.44 Å.", "The following capture's numbers are only for information, and aren't settled, since one of its two states is never stable. At a charge of 0 the defect can capture a hole from the valence-band top, which frees 4.08 eV. The atoms then move, by 3.9 amu^½ Å in mass-weighted distance, and give 2.54 eV to phonons, so the emission peaks at 1.54 eV. Of that relaxation, 0.42 eV is the correction for the cell's size, mostly for the ions' polarisation beyond it. The motion and its forces are only those within the cell. By the forces that set off that motion, the phonons' mean energy is 169 meV, and so the Huang–Rhys factor is 15. That makes the band 1.55 eV wide at half its height in the cold, and 1.55 eV at 300 K. The two states' parabolas cross 0.23 eV up, which is the classical barrier to capture without light. Any error in HSE06's gap passes into these energies. This capture is at the level (+1/0), 4.08 eV above the valence-band top and 1.08 eV below the conduction-band bottom. That isn't among the levels above, since the state at a charge of 0 misses being stable by 0.46 eV where it comes nearest. In that state the electron traps itself. 29% of its orbital is on one O, with 18% on one H, 9% on one Tm and 18% in all on two Rb nearby. The O's bond to H, of 0.97 Å, lengthens by 0.35 Å, its 3 bonds to Tm, of 2.42 to 2.51 Å, shorten by between 0.03 and 0.24 Å, and its 3 bonds to Rb, of 2.89 to 2.97 Å, change by between −0.07 and +0.19 Å. The O moves 0.30 Å relative to those neighbours.", "With the Fermi level at the valence-band top, the formation energy is 2.70 eV at a charge of 0. By these runs that charge is never stable.", "H₂ is taken as no richer than at 1000 K and 1 bar, and all else is at 0 K. Steam and hydrogen's other gaseous compounds are counted only as solids at 0 K, so in a crystal that hydrogen reduces easily the true formation energy is higher. With the Fermi level less than 1.39 eV above the valence-band top its energy is below zero, so it would form until it had pushed the Fermi level back.", "Another form of this crystal is 2 meV per atom lower, so this one may be unstable to a distortion that this supercell can't hold."]}, "run_times": {"this_property": ["Our DFT code, r²SCAN single point (4 atoms, 196 k-points): 5 s on 4 vCPUs (Intel Xeon).", "Our DFT code, HSE06 single point with band energies (4 atoms, 100 k-points, bands at 1 k-point): 30 s on 16 vCPUs (Intel Xeon).", "Our DFT code, r²SCAN single point with band energies (4 atoms, 432 k-points, bands at 4 k-points): 6 s on 4 vCPUs (Intel Xeon).", "Our DFT code, r²SCAN DFPT Γ-point phonons, permittivity and Born charges with their ground state (4 atoms, 196 k-points, 256-point k-mesh for the field's response in a reduced basis, 672-point k-mesh for the sum of the electric susceptibility): 2.7 min on 4 vCPUs (Intel Xeon).", "pydefect, finite-size charge corrections, 14 runs: 1 to 3 s each on 4 vCPUs (AMD EPYC), summing to 33 s.", "Its runs, timed or not, include those on the perfect crystal, and any on an element, but not those behind its hull of competing phases."]}}